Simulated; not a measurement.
{"formula": "In2SeS2", "space_group": "I4_1md", "property": "band gap", "method": {"name": "HSE06, without phonons or spin–orbit coupling, but for the values that name the coupling", "program": "dft", "known_error": "In our tests on 150 semiconductors to which it gave 1 to 4 eV, HSE06 missed the measured gap by 0.3 eV on average, and was up to about 1 eV too narrow in ionic ones."}, "notes": ["In our tests on 16 gaps under 4 eV, HSE06 with the coupling was 0.2 eV narrower than measured on average, and it can be 1 eV narrower in an ionic crystal."], "values": {"band_gap_eV": 2.7, "gap_type": "direct", "valence_top_at": "Γ", "conduction_bottom_at": "Γ", "least_direct_gap_eV": 2.7, "band_gap_with_spin_orbit_eV": 2.65}, "structure": {"cell": {"a": 7.323, "c": 11.256}, "sites": [["In", "8b", 0, 0.2339, 0], ["Se", "4a", 0, 0, 0.6068], ["S", "8b", 0, 0.2498, 0.2192]], "relaxed_in": "r²SCAN+rVV10", "starting_structure": "a calculated one, made by putting other elements into a structure from the Materials Project or the Crystallography Open Database and relaxing it with the learned potential PET-OMat"}, "ground_state": {"method": "r²SCAN+rVV10", "program": "dft", "energy_above_hull_meV_per_atom": 70, "band_gap_eV": 2.11, "magnetic_order": "none"}, "notes_on_the_results": {"notes": ["The gap with spin–orbit coupling is HSE06's, less the 0.05 eV that the coupling takes from the gap in r²SCAN on this structure."]}, "run_times": {"this_property": ["HSE06 single point (10 atoms, 32 k-points): 38 s on 16 vCPUs (AMD EPYC).", "r²SCAN single point, 2 runs (10 atoms): 7 s (32 k-points) and 12 s (5×5×5 k-mesh) on 4 vCPUs (AMD EPYC).", "r²SCAN single point with band energies, 2 runs (10 atoms, 32 k-points): 8 s (bands at 3 k-points) and 19 s (bands at 42 k-points) on 4 vCPUs (AMD EPYC).", "r²SCAN+SOC single point with band energies (10 atoms, 32 k-points, with a search for the band edges): 95 s on 16 vCPUs (Intel Xeon).", "Together these used 39 vCPU-minutes.", "Of these, the runs added for a study of the band edges with spin–orbit coupling used 28 vCPU-minutes."]}}